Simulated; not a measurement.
{"formula": "Ca5Te3O14", "space_group": "Cmce", "property": "surface energy and band edges", "of": {"face": "(1 1 0)", "terminations": ["O, with Ca at 0.21 Å beneath it as cut", "O, with O at 0.90 Å and 2 O at 1.05 Å beneath it as cut"]}, "method": {"name": "r²SCAN on a slab, with HSE06 for the band edges that are marked so", "program": "dft", "known_error": "In our tests on ten faces, ionisation energies were on average 0.4 eV off in HSE06 and 0.8 in r²SCAN, and up to 1.1 and 1.7 too low (MgO), and seven faces' affinities 0.3 and 0.4 eV off on average, and up to 0.9 and 1.2; the surface energy is untested."}, "notes": ["The band edges are the crystal's own, and leave out the face's states in the gap, which either side may hold.", "The cut parts a slightly buckled plane of atoms, and a face that ends in the whole plane can have very different values.", "The cut breaks 18.1 Ca–O (2.26 to 2.85 Å) and 3.9 Te–O (1.92 to 1.97 Å) bonds per nm², for the two new faces together.", "The slab's two sides differ, so its energy and stress are their means, and any pair of numbers is in the order of the terminations.", "The slab is bare and stoichiometric. A learned potential (PET-OMat) chose its cut and starting positions, from which r²SCAN relaxed it, with its middle held. A reconstruction may have been missed.", "The values leave out spin–orbit coupling.", "The remaining notes are on the crystal's structure and ground state.", "The gap in r²SCAN is typically 20 to 30% too narrow, by our tests."], "caution": "Some of these results are doubtful; see the notes after them.", "values": {"mean_surface_energy_J_per_m2": 1.34, "ionisation_energy_eV": [4.79, 8.05], "electron_affinity_eV": [2.18, 5.43], "ionisation_energy_hse06_eV": [5.58, 8.89], "electron_affinity_hse06_eV": [1.88, 5.2], "filled_surface_states_above_valence_top_eV": 0.89, "mean_tensile_surface_stress_averaged_over_directions_N_per_m": -0.3, "outer_atoms_move_out_from_slab_middle_A": [{"O": -0.39}, {"O": 0.27}]}, "structure": {"cell": {"a": 10.443, "b": 10.397, "c": 10.477}, "sites": [["Ca", "4a", 0, 0, 0], ["Ca", "8e", 0.25, 0.0178, 0.25], ["Ca", "8f", 0, 0.2457, 0.7738], ["Te", "4b", 0.5, 0, 0], ["Te", "8c", 0.25, 0.25, 0], ["O", "8f", 0, 0.0552, 0.6695], ["O", "16g", 0.1272, 0.1206, 0.4367], ["O", "16g", 0.143, 0.1798, 0.1295], ["O", "16g", 0.165, 0.1317, 0.8879]], "relaxed_in": "r²SCAN", "starting_structure": "a calculated one from the Materials Project", "slab": {"atoms": 132, "thickness_A": 22.1, "surface_cell": {"a": 7.37, "b": 10.48, "gamma": 90.0}}}, "ground_state": {"method": "r²SCAN", "program": "dft", "energy_above_hull_meV_per_atom": 0, "magnetic_order": "none"}, "notes_on_the_results": {"notes": ["Relaxing moves O atoms by up to 1.4 Å, so the values are of a face that has rearranged, and may no longer end as it was cut.", "The surface stress isn't converged with thickness: a thinner slab gives -0.1 N/m.", "Another cut of this face gives 1.35 J/m².", "Another cut of this face, which the learned potential puts about as low or lower, wasn't calculated to the end or failed a check."]}, "run_times": {"this_property": ["The learned potential PET-OMat, first guess at the structure, which DFT may not use (44 atoms): 12 s on 4 vCPUs (AMD EPYC).", "The learned potential PET-OMat, screening and relaxations of candidate slabs, 5 runs: from 3.0 min (at most 128 atoms, 1 face) to 18 min (at most 200 atoms, 8 faces) on 16 vCPUs (AMD EPYC), summing to 44 min.", "r²SCAN single point, 21 runs: from 21 s (44 atoms, 9 k-points, cell with vacuum) to 21 min (220 atoms, 24 k-points, cell with vacuum) on 16 vCPUs (AMD EPYC), summing to 83 min.", "r²SCAN single point, 4 runs (44 atoms): from 27 s (3×3×3 k-mesh) to 44 s (28 k-points) on 4 vCPUs (AMD EPYC), summing to 2.4 min.", "r²SCAN relaxation in a fixed cell, 6 runs (cell with vacuum): from 47 s (44 atoms, 9 k-points, 11 steps) to 6.0 min (132 atoms, 4 k-points, 20 steps) on 16 vCPUs (AMD EPYC), summing to 14 min.", "r²SCAN single point with band energies, 2 runs (132 atoms, 6 k-points, cell with vacuum): 2.9 min (bands at 14 k-points) and 3.7 min (bands at 17 k-points) on 16 vCPUs (AMD EPYC).", "r²SCAN single point with band energies, 2 runs (44 atoms, bands at 1 k-point): 23 s (16 k-points) and 24 s (3×3×3 k-mesh) on 4 vCPUs (AMD EPYC).", "HSE06 single point with band energies (44 atoms, 3×3×3 k-mesh, bands at 1 k-point): 36 s on 32 vCPUs (AMD EPYC).", "HSE06 single point, 2 runs (88 atoms, 4 k-points, cell with vacuum): 2.5 to 2.6 min each on 16 vCPUs (AMD EPYC).", "Together these used 41 vCPU-hours.", "These runs were for 8 cuts of its faces together."]}}